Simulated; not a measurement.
{"formula": "CdMn2Br6", "space_group": "C2/m", "property": "electric field gradients and quadrupole couplings", "method": {"name": "r²SCAN+U+rVV10 (U = 1.7 eV on Mn)", "program": "dft", "known_error": "In our tests on 74 crystals, none a known magnet or with a U, 83 quadrupole couplings lay typically 10% from the measured ones, but small ones can be far off, and in four salts with nearly degenerate d orbitals Fe's Mössbauer splittings were mostly 1.6 to 3 times too large."}, "notes": ["The gradients are for atoms at rest. Vzz is the tensor's principal value of largest size. A coupling is the size of eQVzz/h, for the isotope's tabulated quadrupole moment Q (Stone, IAEA, INDC(NDS)-0833, 2021). A site's number counts its element's sites in the structure's order.", "The gradients are those of the magnetic state, whose order, uneven filling of the orbitals or slight distortion can give a site a gradient or an asymmetry that the structure's symmetry forbids. Where it makes a site's atoms differ, the largest is given. An NQR line leaves out the hyperfine field of that order, which would split it.", "The remaining notes are on the crystal's structure and ground state.", "In our tests on five chlorides and bromides, the gap in r²SCAN with a U was up to 1.5 eV too narrow.", "r²SCAN+U+rVV10 can choose the wrong magnetic order, or give one to a crystal that really has none."], "structure": {"cell": {"a": 16.861, "b": 3.9, "c": 7.738, "beta": 102.36}, "sites": [["Cd", "2a", 0, 0, 0], ["Mn", "4i", 0.3324, 0, 0.6653], ["Br", "4i", 0.1686, 0, 0.093], ["Br", "4i", 0.1687, 0, 0.5777], ["Br", "4i", 0.4966, 0, 0.745]], "relaxed_in": "r²SCAN+U+rVV10 (U = 1.7 eV on Mn)", "starting_structure": "a calculated one from the Alexandria database"}, "values": {"sites": {"Cd": {"Vzz_1e21_V_per_m2": 1.08, "asymmetry": 0.74}, "Mn": {"Vzz_1e21_V_per_m2": 0.36, "asymmetry": 0.32, "isotope": "55Mn", "quadrupole_coupling_size_MHz": 2.86, "highest_NQR_line_MHz": 0.841}, "Br1": {"Vzz_1e21_V_per_m2": -4.4, "asymmetry": 0.37, "Vzz_axis": "at 51° to its shortest bond (to Mn)", "isotope": "79Br", "quadrupole_coupling_size_MHz": 32.8, "highest_NQR_line_MHz": 16.8}, "Br2": {"Vzz_1e21_V_per_m2": -3.65, "asymmetry": 0.17, "Vzz_axis": "at 59° to its shortest bond (to Mn)", "isotope": "79Br", "quadrupole_coupling_size_MHz": 27.3, "highest_NQR_line_MHz": 13.7}, "Br3": {"Vzz_1e21_V_per_m2": -3.96, "asymmetry": 0.14, "Vzz_axis": "at 33° to its shortest bond (to Mn)", "isotope": "79Br", "quadrupole_coupling_size_MHz": 29.6, "highest_NQR_line_MHz": 14.8}}}, "ground_state": {"method": "r²SCAN+U+rVV10", "program": "dft", "energy_above_hull_meV_per_atom": 2, "magnetic_order": "antiferromagnetic"}, "notes_on_the_results": {"notes": ["By Löwdin's projections, Br1's p orbital along the axis of Vzz holds 1.88 electrons, and the two across it 1.86 each on average; Br2's p orbital along the axis of Vzz holds 1.88 electrons, and the two across it 1.85 each on average; Br3's p orbital along the axis of Vzz holds 1.88 electrons, and the two across it 1.86 each on average. These counts move charge from anions to cations, so they compare only between sites with like neighbours, and to about 0.03 electron. In our tests an imbalance of under 0.2 electron followed the gradient poorly."]}, "run_times": {"this_property": ["r²SCAN+U+rVV10 single point with electric field gradients (18 atoms, 80 k-points, spin-polarised): 39 s on 16 vCPUs (Intel Xeon).", "r²SCAN+U+rVV10 single point (18 atoms, 80 k-points, spin-polarised): 21 s on 16 vCPUs (AMD EPYC).", "Together these used 16 vCPU-minutes."]}}